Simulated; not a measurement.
{"formula": "Sr2Ag3Ga", "space_group": "Fmmm", "property": "plasma frequency and Fermi velocity", "method": {"name": "r²SCAN", "program": "The DFT code and BoltzTraP2 26.3.1", "known_error": "In our tests on 28 metals, its plasma frequencies missed the measured ones by 13% in the median and were mostly too high, most of all in the magnets Fe and FeSn, at 1.7 and 2.6 times the measured."}, "notes": ["BoltzTraP2 interpolated the bands from 5792 irreducible k-points. The sums over the Fermi surface are at 300 K, without spin–orbit coupling. The plasma frequency is Drude's, unscreened. All electrons are taken to have one mean free path λ, which isn't calculated. Correlations that make electrons heavier are left out."], "structure": {"cell": {"a": 8.44, "b": 9.299, "c": 16.215}, "sites": [["Sr", "8f", 0.25, 0.25, 0.25], ["Sr", "8g", 0.2458, 0, 0], ["Ag", "8i", 0, 0, 0.1712], ["Ag", "16m", 0, 0.242, 0.4146], ["Ga", "8i", 0, 0, 0.3329]], "relaxed_in": "r²SCAN", "starting_structure": "a calculated one from the Alexandria database"}, "values": {"plasma_frequency_eV": 3.79, "rms_fermi_velocity_1e5_m_per_s": 4.56, "resistivity_times_mean_free_path_1e-16_ohm_m2": 17.8, "lowest_plasma_frequency_eV": 3.11, "highest_plasma_frequency_eV": 4.17, "resistivity_times_mean_free_path_along_best_axis_1e-16_ohm_m2": 15.6, "resistivity_times_mean_free_path_along_worst_axis_1e-16_ohm_m2": 24.5}, "ground_state": {"method": "r²SCAN", "program": "dft", "energy_above_hull_meV_per_atom": 60, "magnetic_order": "none"}, "notes_on_the_results": {"notes": ["The plasma frequency is 4.17 eV along c, 4.01 along b and 3.11 along a, with a root mean square of 3.79. On their own k-mesh, these sums have 0.70 states per eV and atom at the Fermi level.", "The resistivity times λ is 15.6 × 10⁻¹⁶ Ω m² along c, 15.8 along b and 24.5 along a, with a harmonic mean of 17.8.", "The remaining notes are on the crystal's structure and ground state.", "Another structure of this formula, one from Alexandria in space group Pmm2, lies 10 meV per atom below the crystal."]}, "run_times": {"this_property": ["r²SCAN single point with band energies, 18 runs (12 atoms, 147 k-points): from 8 s (bands at 50 k-points) to 96 s (bands at 322 k-points) on 16 vCPUs, summing to 16 min.", "BoltzTraP2, band interpolation and Boltzmann transport, 5 runs (12 atoms, 6 bands): from 3 s (50 irreducible k-points) to 29 s (2,116 irreducible k-points) on 4 vCPUs (AMD EPYC), summing to 47 s.", "BoltzTraP2, band interpolation and Boltzmann transport (12 atoms, 6 bands, 5,792 irreducible k-points): 2.0 min on 32 vCPUs (AMD EPYC).", "Together these used 5.5 vCPU-hours."]}}